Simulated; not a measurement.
{"formula": "BaCaS2", "space_group": "R-3m", "property": "band gap", "method": {"name": "HSE06, without phonons or spin–orbit coupling, but for the values that name the coupling", "program": "dft", "known_error": "In our tests on 150 semiconductors to which it gave 1 to 4 eV, HSE06 missed the measured gap by 0.3 eV on average, and was up to about 1 eV too narrow in ionic ones."}, "notes": ["Coordinates of k are in the reciprocal axes of the conventional cell."], "structure": {"cell": {"a": 4.254, "c": 21.043}, "sites": [["Ba", "3a", 0, 0, 0], ["Ca", "3b", 0, 0, 0.5], ["S", "6c", 0, 0, 0.2408]], "relaxed_in": "r²SCAN+rVV10", "starting_structure": "a calculated one from the Alexandria database"}, "values": {"band_gap_eV": 3.03, "gap_type": "indirect", "valence_top_at": "Γ", "conduction_bottom_at": "zone-boundary point k = (0, 0.5, 1)", "least_direct_gap_eV": 3.52, "least_direct_gap_at": "zone-boundary point k = (0, 0.5, 1)", "band_gap_with_spin_orbit_eV": 3.01}, "ground_state": {"method": "r²SCAN+rVV10", "program": "dft", "energy_above_hull_meV_per_atom": 50, "band_gap_eV": 2.41, "magnetic_order": "none"}, "notes_on_the_results": {"notes": ["The gap with spin–orbit coupling is HSE06's, less the 0.02 eV that the coupling takes from the gap in r²SCAN on this structure."]}, "run_times": {"this_property": ["HSE06 single point (4 atoms, 108 k-points): 8 s on 16 vCPUs (AMD EPYC).", "r²SCAN single point, 2 runs (4 atoms): 4 s (108 k-points) and 6 s (392 k-points) on 4 vCPUs (AMD EPYC).", "r²SCAN single point with band energies, 2 runs (4 atoms, 108 k-points): 5 s (bands at 8 k-points) and 7 s (bands at 68 k-points) on 4 vCPUs (AMD EPYC).", "r²SCAN+SOC single point with band energies (4 atoms, 108 k-points, with a search for the band edges over many further k-points): 6 s on 16 vCPUs (AMD EPYC).", "Together these used 5.2 vCPU-minutes.", "Of these, the runs added for a study of the band edges with spin–orbit coupling (methods run: r²SCAN, r²SCAN+SOC) used 3.1 vCPU-minutes.", "A calculation may also rest on runs that weren't added for it."]}}